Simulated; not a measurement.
{"series": "Fe on Si's site in 4H-SiC, at each charge, as a scatterer of heat", "what_changes": "the charge", "about": "These values are gathered from the members' own records, and the series may have further members that aren't given here. A pair of members is compared in the methods that have both. The methods disagree on it if two put it in opposite orders, each by more than any stated margin, and it's otherwise too close to tell if one is within that margin. Signs are counted likewise. A percentage is null where the mean size is within the margin. Agreement between methods doesn't show that they're right.", "quantities": [{"quantity": "the thermal resistivity that 1e20 defects per cm³ add at 300 K, in m K/kW", "methods_and_checks": ["Each value is from VASP's force constants in that method, our T-matrix for one defect, and phono3py's Boltzmann equation, with our own sum over the three lowest branches. HSE06 and PBEsol take part of their force constants from r²SCAN, so the three aren't independent. Scattering by free carriers is left out, and for dopants that give them the measured added resistivity is typically four times r²SCAN's. For other impurities r²SCAN's is typically off by a factor of 1.6, either way. Both missed our pass mark of 1.5. Defects nearly always lower the conductivity, so the tally of signs says little here."], "members": [{"member": "a charge of +2", "note": "It's at 2b (0.3333, 0.6667, 0.25).", "r²SCAN": 2.2, "HSE06": 2.47, "PBEsol": 2.32}, {"member": "a charge of +1", "note": "It's at 2b (0.3333, 0.6667, 0.25).", "r²SCAN": 2.12}, {"member": "a charge of 0", "note": "It's at 2b (0.3333, 0.6667, 0.25).", "r²SCAN": 1.83, "HSE06": 1.71, "PBEsol": 1.99}, {"member": "a charge of −1", "note": "It's at 2b (0.3333, 0.6667, 0.25).", "r²SCAN": 2.22, "HSE06": 2.17, "PBEsol": 2.4}], "agreement": {"all methods": {"on_each_member's_sign": {"agree": 3, "disagree": 0}, "on_each_pair's_order": {"agree": 2, "disagree": 1}}, "HSE06 against r²SCAN": {"on_each_member's_sign": {"agree": 3, "disagree": 0}, "on_each_pair's_order": {"agree": 2, "disagree": 1}, "mean_difference": 0.0333, "mean_absolute_difference_as_percent_of_the_mean_size": 7.0, "mean_absolute_difference_in_changes_between_members_as_percent_of_their_mean_size": 100.0}, "PBEsol against r²SCAN": {"on_each_member's_sign": {"agree": 3, "disagree": 0}, "on_each_pair's_order": {"agree": 3, "disagree": 0}, "mean_difference": 0.153, "mean_absolute_difference_as_percent_of_the_mean_size": 7.4, "mean_absolute_difference_in_changes_between_members_as_percent_of_their_mean_size": 15.4}}}, {"quantity": "the fall in the conductivity, as a mean over directions, at 300 K with 1e20 defects per cm³, in per cent", "methods_and_checks": ["Each value is from VASP's force constants in that method, our T-matrix for one defect, and phono3py's Boltzmann equation, with our own sum over the three lowest branches. HSE06 and PBEsol take part of their force constants from r²SCAN, so the three aren't independent. Scattering by free carriers is left out, and for dopants that give them the measured added resistivity is typically four times r²SCAN's. For other impurities r²SCAN's is typically off by a factor of 1.6, either way. Both missed our pass mark of 1.5. Defects nearly always lower the conductivity, so the tally of signs says little here."], "members": [{"member": "a charge of +2", "note": "It's at 2b (0.3333, 0.6667, 0.25).", "r²SCAN": 47.6, "HSE06": 52.8, "PBEsol": 49.0}, {"member": "a charge of +1", "note": "It's at 2b (0.3333, 0.6667, 0.25).", "r²SCAN": 46.6}, {"member": "a charge of 0", "note": "It's at 2b (0.3333, 0.6667, 0.25).", "r²SCAN": 42.9, "HSE06": 43.7, "PBEsol": 45.2}, {"member": "a charge of −1", "note": "It's at 2b (0.3333, 0.6667, 0.25).", "r²SCAN": 47.7, "HSE06": 49.7, "PBEsol": 49.9}], "agreement": {"margin": 1.0, "all methods": {"on_each_member's_sign": {"agree": 3, "disagree": 0}, "on_each_pair's_order": {"agree": 2, "disagree": 0, "too_close_to_tell": 1}}, "HSE06 against r²SCAN": {"on_each_member's_sign": {"agree": 3, "disagree": 0}, "on_each_pair's_order": {"agree": 2, "disagree": 0, "too_close_to_tell": 1}, "mean_difference": 2.67, "mean_absolute_difference_as_percent_of_the_mean_size": 5.8, "mean_absolute_difference_in_changes_between_members_as_percent_of_their_mean_size": 91.7}, "PBEsol against r²SCAN": {"on_each_member's_sign": {"agree": 3, "disagree": 0}, "on_each_pair's_order": {"agree": 2, "disagree": 0, "too_close_to_tell": 1}, "mean_difference": 1.97, "mean_absolute_difference_as_percent_of_the_mean_size": 4.3, "mean_absolute_difference_in_changes_between_members_as_percent_of_their_mean_size": 18.8}}}, {"quantity": "the guest's mean stiffness against being moved alone, as a change in per cent from that of the atom that it replaces", "methods_and_checks": ["Each value is from VASP's force constants in that method, our T-matrix for one defect, and phono3py's Boltzmann equation, with our own sum over the three lowest branches. HSE06 and PBEsol take part of their force constants from r²SCAN, so the three aren't independent. Scattering by free carriers is left out, and for dopants that give them the measured added resistivity is typically four times r²SCAN's. For other impurities r²SCAN's is typically off by a factor of 1.6, either way. Both missed our pass mark of 1.5."], "members": [{"member": "a charge of +2", "note": "It's at 2b (0.3333, 0.6667, 0.25).", "r²SCAN": -17.0, "HSE06": -30.0, "PBEsol": -8.0}, {"member": "a charge of +1", "note": "It's at 2b (0.3333, 0.6667, 0.25).", "r²SCAN": -19.0}, {"member": "a charge of 0", "note": "It's at 2b (0.3333, 0.6667, 0.25).", "r²SCAN": -12.0, "HSE06": -9.0, "PBEsol": -13.0}, {"member": "a charge of −1", "note": "It's at 2b (0.3333, 0.6667, 0.25).", "r²SCAN": -33.0, "HSE06": -31.0, "PBEsol": -33.0}], "agreement": {"margin": 2.0, "all methods": {"on_each_member's_sign": {"agree": 3, "disagree": 0}, "on_each_pair's_order": {"agree": 1, "disagree": 1, "too_close_to_tell": 1}}, "HSE06 against r²SCAN": {"on_each_member's_sign": {"agree": 3, "disagree": 0}, "on_each_pair's_order": {"agree": 2, "disagree": 0, "too_close_to_tell": 1}, "mean_difference": -2.67, "mean_absolute_difference_as_percent_of_the_mean_size": 29.0, "mean_absolute_difference_in_changes_between_members_as_percent_of_their_mean_size": 76.2}, "PBEsol against r²SCAN": {"on_each_member's_sign": {"agree": 3, "disagree": 0}, "on_each_pair's_order": {"agree": 2, "disagree": 1}, "mean_difference": 2.67, "mean_absolute_difference_as_percent_of_the_mean_size": 16.1, "mean_absolute_difference_in_changes_between_members_as_percent_of_their_mean_size": 47.6}}}]}